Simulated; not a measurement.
{"formula": "Ti7VN8", "space_group": "Fm-3m", "property": "dilute substitutional solute", "of": {"solute": "Sc"}, "method": {"name": "r²SCAN supercell, relaxed in a fixed cell and corrected for its strain", "program": "dft", "known_error": "In pure non-magnetic metals, plain r²SCAN missed 22 measured heats of solution by 0.13 eV on average and up to 0.5, 32 changes of volume by 0.6 Å³ and up to 3.8, with transition metals' the worst, and 18 bindings with a vacancy by 0.07 eV and up to 0.2, and all three heats at saturation were 0.3 to 0.7 eV too high; no compound was checked; no magnet was checked in this functional."}, "notes": ["One atom of Sc took the place of one of Ti or V or N in a ferrimagnetic supercell of 96 atoms that repeats every 10.4 Å, and the atoms were relaxed in the fixed cell. Each of five unlike sites was calculated.", "No site between the atoms was calculated. Each relaxation kept its starting symmetry, so a lower form with less would have been missed. Zero-point motion and the entropy of vibrations are left out.", "An element's sites are numbered in the order in which the structure lists them.", "The remaining notes are on the crystal's structure and ground state.", "r²SCAN can give a metal moments that are too large, or that the real one lacks, and can choose the wrong order."], "structure": {"cell": {"a": 8.452}, "sites": [["Ti", "4a", 0, 0, 0], ["Ti", "24d", 0, 0.25, 0.25], ["V", "4b", 0.5, 0.5, 0.5], ["N", "8c", 0.25, 0.25, 0.25], ["N", "24e", 0.249, 0, 0]], "relaxed_in": "r²SCAN", "starting_structure": "an ordered model of a disordered alloy, made by putting other elements into a structure from the Materials Project or the Crystallography Open Database and relaxing it with the learned potential PET-OMat"}, "values": {"replaces": "Ti", "site": ["Ti", "4a", 0, 0, 0], "heat_of_solution_from_its_element_eV": -3.25, "chemical_potential_of_the_replaced_atom_for_that_heat_from_its_element_eV": -2.86, "heat_of_solution_at_saturation_eV": 0.1, "change_of_volume_Å3_per_solute_atom": 2.8}, "ground_state": {"method": "r²SCAN", "program": "dft", "energy_above_hull_meV_per_atom": 5, "magnetic_order": "ferrimagnetic"}, "notes_on_the_results": {"notes": ["Its heat of solution on Ti1 is −3.25 eV, counted from hcp Sc (space group P6_3/mmc, ferromagnetic in r²SCAN, unlike the real metal; the moments lower it by about 40 meV per atom), so dissolving it gives off heat. That is for the growth of the host that favours the solute most, with a chemical potential, counted from the element at 0 K, of −2.86 eV for Ti, in equilibrium with N₂ gas at 1000 K and 1 bar and solid VN from the Materials Project. It would be −3.20 eV on Ti2, −3.20 eV on V, 8.88 eV on N2 and 9.00 eV on N1, in the growth that favours each. So those differences aren't site preferences. In a growth in which the host is poorest in Ti, the Sc prefers the site of Ti1 to that of V by 0.05 eV. In a growth in which the host is poorest in V, the Sc prefers the site of Ti1 to that of V by 0.05 eV. In a growth in which the host is poorest in N, the Sc prefers the site of Ti1 to that of V by 0.05 eV. At saturation the heat on Ti1 is 0.10 eV, with chemical potentials, counted from the elements at 0 K, of −3.35 eV for Sc and −2.86 eV for Ti, in equilibrium with solid VN from the Materials Project and solid ScTiN₂ from Alexandria. That heat depends on how stable solid ScTiN₂ really is, for which only a predicted structure was used. The higher that is, the less dissolves.", "Relaxing moves the nearest atoms: 6 N by 0.05 Å outwards on average. By the cell's stress and the host's bulk modulus, each atom of Sc would swell the crystal by 2.8 Å³, or 30% of a mean atom's volume. The Sc has next to no moment. It changes the crystal's net moment by +0.39 μB."]}, "run_times": {"this_property": ["Choice of a supercell: 2 s on 16 vCPUs (Intel Xeon).", "r²SCAN single point, 16 runs (spin-polarised): from 31 s (16 atoms, 1,080 k-points) to 6.4 min (96 atoms, 180 k-points) on 16 vCPUs, summing to 37 min.", "r²SCAN single point, 2 runs (96 atoms, 180 k-points, spin-polarised): 8.6 to 11 min each on 32 vCPUs (AMD EPYC).", "r²SCAN relaxation in a fixed cell, 10 runs (96 atoms, 3×3×3 k-mesh, spin-polarised): from 1.7 min (4 steps) to 13 min (17 steps) on 16 vCPUs (AMD EPYC), summing to 44 min.", "Together these used 32 vCPU-hours.", "Its runs, timed or not, include those on the perfect crystal, but not any shared ones behind its elements' energies and its competing phases."]}}